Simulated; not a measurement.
{"formula": "RbLiCrCl6", "space_group": "C2", "property": "effective masses", "method": {"name": "r²SCAN+U+rVV10 without spin–orbit coupling or phonons, as the bare bands' conductivity masses, averaged over each edge's carriers at 300 K", "program": "The DFT code and BoltzTraP2 26.3.1"}, "notes": ["A carrier's mass is the harmonic mean over directions.", "The distance to the next band is the least at one k-point, among the states within 0.1 eV of the edge.", "A density-of-states mass is that of one band with both spins which would hold as many carriers.", "The moments are held in their order, which a real crystal may have lost at 300 K. Another order, even of nearly the same energy, can halve or double a heavy mass.", "These masses can depend strongly on the U, and with the same U two codes differed by a quarter in one of our tests. Real carriers in such a crystal may hop as small polarons, which are left out.", "Coordinates of k are in the reciprocal axes of the conventional cell.", "The remaining notes are on the crystal's structure and ground state.", "The crystal's structure is within 0.1 Å of space group P312.", "In our tests on five chlorides and bromides, the gap in r²SCAN with a U was up to 1.5 eV too narrow.", "r²SCAN+U+rVV10 can choose the wrong magnetic order, or give one to a crystal that really has none.", "With a U, an order of the d orbitals can distort a crystal far more than it really does."], "caution": "Some of these results are doubtful; see the notes after them.", "values": {"electron_mass_mₑ": 2.3, "electron_masses_by_direction_mₑ": {"at 2° from the normal to the bc plane": 0.93, "along b": 5.6, "at 2° from c": 32}, "electron_density_of_states_mass_mₑ": 2.1, "effective_density_of_conduction_states_at_300_K_per_cm3": 7.5e+19, "conduction_bottom_at": "zone-boundary point k = (0, 1, 0)", "distance_to_the_next_conduction_band_of_its_spin_eV": 2.25, "distance_to_the_conduction_bottom_of_the_other_spin_eV": 2.56, "hole_mass_mₑ": 6.0, "hole_masses_by_direction_mₑ": {"at 4° from the normal to the bc plane": 2.6, "along b": 11, "at 4° from c": 32}, "hole_density_of_states_mass_mₑ": 4.8, "effective_density_of_valence_states_at_300_K_per_cm3": 2.6e+20, "valence_top_at": "Γ", "distance_to_the_next_valence_band_of_its_spin_eV": 0.03, "distance_to_the_valence_top_of_the_other_spin_eV": 0.13}, "structure": {"cell": {"a": 6.219, "b": 10.849, "c": 7.224, "beta": 90.3}, "sites": [["Rb", "2a", 0, 0, 0], ["Li", "2b", 0, 0.3335, 0.5], ["Cr", "2b", 0, 0.6682, 0.5], ["Cl", "4c", 0.1292, 0.51, 0.6864], ["Cl", "4c", 0.1671, 0.8072, 0.6874], ["Cl", "4c", 0.1965, 0.1762, 0.6848]], "relaxed_in": "r²SCAN+U+rVV10 (U = 1 eV on Cr)", "starting_structure": "a calculated one from the Alexandria database"}, "ground_state": {"method": "r²SCAN+U+rVV10", "program": "dft", "energy_above_hull_meV_per_atom": 127, "magnetic_order": "ferromagnetic", "kind_of_order_is_decided_in_this_method": false}, "notes_on_the_results": {"notes": ["The gap of these bands, 0.12 eV, is well under HSE06's, 1.27, but HSE06 can overstate the gaps of such compounds, so either may be the nearer.", "The real crystal may be a metal, without these band edges.", "The remaining notes are on the crystal's structure and ground state.", "The crystal's relaxation began in space group P312 with 9 atoms in the primitive cell, and didn't keep that symmetry.", "The magnetic order is undecided, since the lowest states are too close to rank with confidence."], "on_the_method": {"known_error": "We have no test on magnets or on bands as narrow as its holes', whose masses depend strongly on the functional and the U, and whose real carriers often hop as small polarons."}}, "run_times": {"this_property": ["r²SCAN+U+rVV10 single point with band energies, 5 runs (9 atoms, 160 k-points, spin-polarised): from 21 s (bands at 74 k-points) to 60 s (bands at 320 k-points) on 16 vCPUs (Intel Xeon), summing to 3.6 min.", "BoltzTraP2, band interpolation and Boltzmann transport (9 atoms, 10 bands, 590 irreducible k-points): 11 s on 4 vCPUs (AMD EPYC).", "Together these used 59 vCPU-minutes."]}}